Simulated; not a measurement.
{"formula": "CsRb2PdCl5", "space_group": "P4/mbm", "property": "relaxed structure and formation energy", "method": {"name": "r²SCAN+rVV10", "program": "dft"}, "notes": ["A learned potential took the relaxation's first steps, and DFT finished it. No distortion of lower symmetry was looked for, except any that an order of spins or orbitals brings, so the crystal may be unstable against one.", "The hull is built from a list of measured and predicted phases of these elements, in the same method. Most of those were relaxed by a learned potential and then loosely by DFT, which in a few left the potential's cell as it was.", "In our tests the cohesive energies of 22 transition metals missed by 0.4 eV per atom on average, and a compound carries its elements' errors in proportion.", "A label such as Cl1 counts that element's sites, in the structure's order.", "The formation energy is relative to bcc Cs, bcc Rb, fcc Pd (ferromagnetic in r²SCAN+rVV10, unlike the real metal; the moments lower that metal by about 10 meV per Pd atom) and Cl₂ molecules.", "Our list of phases has no other structure of this formula, so none was compared.", "In our tests on compounds of Rh, Ir, Pd, Pt or Au with oxygen or a halogen, the gap in r²SCAN+rVV10 was typically 30 to 50% narrower than HSE06's, which may itself be too wide."], "structure": {"cell": {"a": 8.603, "c": 7.458}, "sites": [["Cs", "2a", 0, 0, 0], ["Rb", "4h", 0.1646, 0.6646, 0.5], ["Pd", "2d", 0, 0.5, 0], ["Cl", "2b", 0, 0, 0.5], ["Cl", "8k", 0.3645, 0.8645, 0.2162]], "relaxed_in": "r²SCAN+rVV10", "before_relaxation": {"source": "a guess, made by putting other elements into another crystal's structure, and relaxing or resizing it with learned potentials", "space_group": "P4/mbm", "cell": {"a": 8.762, "c": 7.454}, "sites": [["Cs", "2a", 0, 0, 0], ["Rb", "4h", 0.1658, 0.6658, 0.5], ["Pd", "2d", 0, 0.5, 0], ["Cl", "2b", 0, 0, 0.5], ["Cl", "8k", 0.3666, 0.8666, 0.2174]]}}, "values": {"formation_energy_eV_per_atom": -1.822, "energy_above_hull_meV_per_atom": 0, "cohesive_energy_eV_per_atom": 3.32, "band_gap_eV": 2.08, "gap_is_direct": false, "least_direct_gap_eV": 2.14, "density_g_per_cm3": 3.53, "volume_Å3_per_atom": 30.67, "magnetic_order": "none", "dimensions_of_bonding": 3, "is_polar": false, "nearest_neighbours_Å": {"Pd–Cl": 2.31, "Rb–Cl": 3.21, "Cs–Cl": 3.71}, "neighbours": {"Cs": "10 Cl (8 at 3.71 and 2 at 3.73 Å)", "Rb": "8 Cl (2 at 3.21, 2 at 3.22 and 4 at 3.35 Å)", "Pd": "4 Cl at 2.31 Å [PdCl₄ square]", "Cl1": "4 Rb at 3.21 Å and 2 Cs at 3.73 Å", "Cl2": "1 Pd at 2.31 Å, 3 Rb (1 at 3.22 and 2 at 3.35 Å) and 2 Cs at 3.71 Å"}, "lowest_mixture_of_other_formulas": [{"formula": "Rb2PdCl4", "space_group": "P4/mmm", "share_of_atoms": 0.778, "formation_energy_eV_per_atom": -1.667, "structure_is_from": "the Materials Project"}, {"formula": "CsCl", "space_group": "Pm-3m", "share_of_atoms": 0.222, "formation_energy_eV_per_atom": -2.341, "structure_is_from": "the Materials Project"}], "energy_above_that_mixture_meV_per_atom": -6}, "notes_on_the_results": {"notes": ["The relaxed crystal is itself among the listed phases, one built by analogy with a form of CsRb₂PdF₅.", "No moments survive from a start with parallel spins.", "The band gap is indirect, from M to A. The least direct gap lies at Z."], "on_the_method": {"known_error": "On compounds with a large volume per atom in our tests, it missed measured formation enthalpies by 0.06 eV per atom and volumes by 1.7% on average. Its competing phases and elements may have used any of our builds. Put on one zero, their energies agreed within 0.13 meV per atom in nine of ten, but about one magnetic run in fifty ended in another state."}}, "run_times": {"relaxation_and_ground_state": ["The learned potential PET-MAD, first guess at the structure, which DFT may not use (18 atoms): 12 s on 4 vCPUs (AMD EPYC).", "r²SCAN+rVV10 single point, 2 runs (18 atoms): 22 s (72 k-points) and 24 s (3×3×3 k-mesh, spin-polarised) on 4 vCPUs (Intel Xeon).", "r²SCAN+rVV10 relaxation (18 atoms, 3×3×3 k-mesh, 5 steps): 10 s on 16 vCPUs (Intel Xeon).", "r²SCAN+rVV10 single point with band energies, 2 runs (18 atoms, 3×3×3 k-mesh, bands at 28 k-points): 5 to 13 s each on 16 vCPUs.", "Together these used 11 vCPU-minutes."]}}